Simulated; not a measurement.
{"formula": "InTaO4", "space_group": "P2/c", "property": "the elastic constants, and the bulk, shear and Young's moduli", "method": {"name": "small strains, starting from the crystal as relaxed in vdW-DF3-opt2", "program": "VASP 6.6.1", "run_in": "vdW-DF3-opt2", "as_run": ["VASP strained the relaxed crystal, in vdW-DF3-opt2."], "in_general": "The cell is strained slightly along each independent direction, its atoms are relaxed, and the elastic constants are read from the stresses, in the ground state's own method and magnetic order. The moduli are Hill's means for a dense polycrystal at 0 K. They say how a perfect crystal gives at first, and nothing of when it yields or breaks. Our DFT code, VASP or ABINIT gives the forces and stresses, and our own scripts fit the constants to them. Outside our DFT code they also relax the atoms, and they correct VASP's stress for its cutoff."}, "notes": ["VASP strained the relaxed crystal, in vdW-DF3-opt2."], "structure": {"cell": {"a": 4.851, "b": 5.827, "c": 5.186, "beta": 91.26}, "sites": [["In", "2e", 0, 0.1773, 0.25], ["Ta", "2f", 0.5, 0.6727, 0.25], ["O", "4g", 0.241, 0.1195, 0.5991], ["O", "4g", 0.2851, 0.3981, 0.0634]], "relaxed_in": "vdW-DF3-opt2", "starting_structure": "a measured one from the Crystallography Open Database"}, "values": {"bulk_modulus_in_GPa": 176, "shear_modulus_in_GPa": 70, "Young's_modulus_in_GPa": 187}, "notes_on_the_results": {"notes": ["Elastic constants in GPa (atoms relaxed under strains of about 1%, x along a and y in the plane of a and b): C₁₁ = 250, C₁₂ = 148, C₁₃ = 145, C₂₂ = 246, C₂₃ = 110, C₃₃ = 290, C₄₄ = 74.6, C₅₅ = 90.3, C₆₆ = 71.5, C₁₅ = 4.1, C₂₅ = −6.4, C₃₅ = 19.0, C₄₆ = −8.9.", "A polycrystal, by Hill's mean: bulk modulus 176 GPa, shear modulus 70.5 GPa, Young's modulus 187 GPa, Poisson's ratio 0.32."]}, "run_times": {"this_calculation": ["The learned potential PET-OMat, finite-difference Hessian to precondition DFT's relaxation, 9 runs (12 atoms): 8 to 11 s each on 4 vCPUs (AMD EPYC), summing to 92 s.", "VASP, vdW-DF3-opt2 relaxation in a fixed cell for the elastic constants, 9 runs (12 atoms, 120 k-points): from 2.9 min (2 steps) to 8.6 min (3 steps) on 16 vCPUs, summing to 48 min.", "Together these used 13 vCPU-hours."]}}